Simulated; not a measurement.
{"formula": "SrAg2SnSe4", "space_group": "I222", "property": "Raman spectrum", "method": {"name": "harmonic modes at Γ, from force constants by displacements in r²SCAN+rVV10, and Born charges and Raman tensors by perturbation theory in r²SCAN, with Placzek's formula for a powder's areas at 532 nm and 300 K, off resonance", "program": "The DFT code, with our own scripts for the modes, their symmetries and their areas", "known_error": "In our tests on 40 insulators, half of 110 measured Raman lines were met within 1.4%, and nine in ten within 7%."}, "notes": ["Strongest means of largest area. Widths aren't calculated, and a narrow line may stand taller.", "Only a few kinds of bond are examined in naming a mode's motion, so it may also stretch others.", "Stability away from Γ wasn't calculated.", "The values leave out spin–orbit coupling.", "The remaining notes are on the crystal's structure and ground state.", "r²SCAN+rVV10 puts Cu's and Ag's filled d levels too high, so such a compound's gap is typically 0.6 to 1.1 eV too narrow, and can close."], "caution": "Some of these results are doubtful; see the notes after them.", "values": {"lines_allowed_by_symmetry": 21, "strongest_line_cm-1": null, "strongest_line_percent_of_area": null, "strongest_line_efficiency_1e-9_per_cm_per_sr": null, "total_efficiency_1e-9_per_cm_per_sr": null, "lines": [{"frequency_cm-1": 38, "symmetry": "B2", "area_percent_of_strongest": null, "kinetic_energy_and_motion": "Ag 43%, Se 35%"}, {"frequency_cm-1": 39, "symmetry": "B1", "area_percent_of_strongest": null, "kinetic_energy_and_motion": "Ag 69%, Se 18%"}, {"frequency_cm-1": 42, "symmetry": "B3", "area_percent_of_strongest": null, "kinetic_energy_and_motion": "Ag 38%, Sr 34%, Se 27%"}, {"frequency_cm-1": 54, "symmetry": "B3", "area_percent_of_strongest": null, "kinetic_energy_and_motion": "Ag 48%, Sr 22%, Se 18%"}, {"frequency_cm-1": 64, "symmetry": "B2", "area_percent_of_strongest": null, "kinetic_energy_and_motion": "Sr 46%, Sn 27%, Se 24%"}, {"frequency_cm-1": 73, "symmetry": "A", "area_percent_of_strongest": null, "kinetic_energy_and_motion": "Ag 100%"}, {"frequency_cm-1": 78, "symmetry": "B2", "area_percent_of_strongest": null, "kinetic_energy_and_motion": "Ag 69%, Se 26%; stretches Ag–Se"}, {"frequency_cm-1": 88, "symmetry": "B3", "area_percent_of_strongest": null, "kinetic_energy_and_motion": "Se 56%, Sr 31%"}, {"frequency_cm-1": 94, "symmetry": "A", "area_percent_of_strongest": null, "kinetic_energy_and_motion": "Se 100%"}, {"frequency_cm-1": 96, "symmetry": "B1", "area_percent_of_strongest": null, "kinetic_energy_and_motion": "Sr 48%, Sn 26%, Se 25%"}, {"frequency_cm-1": 99, "symmetry": "B2", "area_percent_of_strongest": null, "kinetic_energy_and_motion": "Se 64%, Sr 25%"}, {"frequency_cm-1": 103, "symmetry": "B3", "area_percent_of_strongest": null, "kinetic_energy_and_motion": "Se 46%, Ag 27%, Sn 25%"}, {"frequency_cm-1": 121, "symmetry": "B1", "area_percent_of_strongest": null, "kinetic_energy_and_motion": "Se 57%, Sr 31%"}, {"frequency_cm-1": 132, "symmetry": "A", "area_percent_of_strongest": null, "kinetic_energy_and_motion": "Se 100%; stretches Ag–Se"}, {"frequency_cm-1": 149, "symmetry": "B1", "area_percent_of_strongest": null, "kinetic_energy_and_motion": "Se 99%; stretches Ag–Se"}, {"frequency_cm-1": 188, "symmetry": "B3", "area_percent_of_strongest": null, "kinetic_energy_and_motion": "Se 51%, Ag 48%; stretches Ag–Se"}, {"frequency_cm-1": 191, "symmetry": "B2", "area_percent_of_strongest": null, "kinetic_energy_and_motion": "Se 49%, Ag 46%; stretches Ag–Se"}, {"frequency_cm-1": 193, "symmetry": "A", "area_percent_of_strongest": null, "kinetic_energy_and_motion": "Se 100%; stretches Sn–Se"}, {"frequency_cm-1": 238, "symmetry": "B1", "area_percent_of_strongest": null, "kinetic_energy_and_motion": "Se 58%, Sn 42%; stretches Sn–Se"}, {"frequency_cm-1": 240, "symmetry": "B2", "area_percent_of_strongest": null, "kinetic_energy_and_motion": "Se 60%, Sn 39%; stretches Sn–Se"}, {"frequency_cm-1": 240, "symmetry": "B3", "area_percent_of_strongest": null, "kinetic_energy_and_motion": "Se 61%, Sn 38%; stretches Sn–Se"}], "optical_modes_by_where_symmetry_allows_them": {"Raman": "4A", "Raman and infrared": "5B1 + 6B2 + 6B3"}, "mean_electronic_permittivity": 7.63}, "structure": {"cell": {"a": 7.175, "b": 7.374, "c": 8.004}, "sites": [["Ag", "4i", 0, 0, 0.316], ["Sr", "2b", 0.5, 0, 0], ["Sn", "2d", 0, 0.5, 0], ["Se", "8k", 0.2046, 0.2999, 0.1806]], "relaxed_in": "r²SCAN+rVV10", "starting_structure": "a calculated one, made by putting other elements into a structure from the Materials Project or the Crystallography Open Database and relaxing it with the learned potential PET-OMat"}, "ground_state": {"method": "r²SCAN+rVV10", "program": "dft", "energy_above_hull_meV_per_atom": 10, "magnetic_order": "none"}, "notes_on_the_results": {"notes": ["In r²SCAN+rVV10 the crystal has almost no gap, so any laser would be in resonance.", "In r²SCAN+rVV10 the least direct gap is only 0.49 eV, under our limit of 0.7 eV, below which a response of third order depends strongly on the gap, and may not be converged. So the lines' areas are unsettled, and nothing that rests on them counts as a value.", "Its lines under 50 cm⁻¹ aren't counted among the strongest, in the shares or in the efficiencies. They lie close to the laser's own line, and their areas go nearly as the inverse square of an unsure frequency. As calculated, and in percent of the strongest line above 50 cm⁻¹, those areas are under 1 at 38, 4 at 39 and under 1 at 42 cm⁻¹.", "By the unsettled areas, the line of largest area above 50 cm⁻¹, at 193 cm⁻¹ and of symmetry A, has an efficiency of 16916 × 10⁻⁹ per cm and steradian, and 62% of the area of all the transverse lines above 50 cm⁻¹. Together, they have 27465 × 10⁻⁹ per cm and steradian.", "In the vibration at 193 cm⁻¹, with the largest move of an atom taken as 0.1 Å, the first-order changes of length include +0.10 Å for Sn–Se (2.53 Å long), −0.04 to −0.02 Å for Ag–Se (2.58 to 2.87 Å long, and changing most at 2.87) and −0.05 to +0.01 Å for Sr–Se (3.30 to 3.39 Å long, and changing most at 3.39).", "With a least direct gap of only 0.49 eV in r²SCAN+rVV10, the Raman strengths are rough, and in our test a gap of 1.2 eV gave ZnO the wrong strongest line. They grow fast as a gap narrows, so any error in the gap shows in them, and a laser of 2.33 eV that is near the real gap, or above it, gives other strengths, by resonance.", "Polar modes are given at their transverse frequencies, with only the Raman area that is scattered within about 15 cm⁻¹ of those. Their longitudinal and oblique waves scatter at other frequencies, up to 251 cm⁻¹, and are left out of the lines, the total and the shares."]}, "run_times": {"this_property": ["r²SCAN+rVV10 finite-difference Γ-point phonons with their ground state (8 atoms, 192 k-points): 1.7 min on 16 vCPUs (AMD EPYC).", "r²SCAN DFPT permittivity and Born charges with their ground state (8 atoms, 192 k-points, further k-points of its own for the field's response): 67 s on 16 vCPUs (AMD EPYC).", "r²SCAN DFPT Raman tensors and χ⁽²⁾ with their ground state (8 atoms, 4×4×4 k-mesh, 7×7×7 k-mesh for the density and further k-points of its own for the field's response): 4.4 min on 16 vCPUs (AMD EPYC).", "Together these used 1.9 vCPU-hours."]}}